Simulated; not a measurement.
{"formula": "BaWO4", "space_group": "I4_1/a", "property": "the optical frequencies, with the atoms that move in each", "method": {"name": "lattice dynamics at Γ, starting from the crystal as relaxed in revPBE", "program": "our DFT code", "run_in": "revPBE", "as_run": ["Our DFT code calculated the vibrations at Γ by perturbation theory in revPBE, for the relaxed crystal."], "in_general": "The harmonic frequencies at the zone centre of the primitive cell are calculated in the ground state's own method and magnetic order, for a metal or an insulator. They leave out the longitudinal shift, anharmonicity and the rest of the zone, so they can't show that a crystal is stable. Against 15 or more crystals' measurements, r²SCAN's and HSE06's highest frequency was typically 2 or 3% off, more if soft. Our DFT code gives the force constants, or VASP the forces on displaced atoms, from which our own scripts take them. The scripts impose the crystal's symmetry and the acoustic sum rule, and find the modes."}, "notes": ["Our DFT code calculated the vibrations at Γ by perturbation theory in revPBE, for the relaxed crystal."], "structure": {"origin_choice": 2, "cell": {"a": 5.751, "c": 13.098}, "sites": [["Ba", "4a", 0, 0.25, 0.125], ["W", "4b", 0, 0.25, 0.625], ["O", "16f", 0.1168, 0.0175, 0.7015]], "relaxed_in": "revPBE", "starting_structure": "a calculated one from the Materials Project"}, "values": {"lowest_optical_vibration_at_Γ_in_cm⁻¹": 64, "highest_vibration_at_Γ_without_the_longitudinal_shift_in_cm⁻¹": 897}, "notes_on_the_results": {"notes": ["Optical vibrations at Γ in cm⁻¹, each with the element that has the largest share of its kinetic energy: 64 (75% W), 71 (×2, 48% Ba), 82 (×2, 52% Ba), 88 (64% Ba), 88 (×2, 62% Ba), 104 (92% Ba), 116 (×2, 95% O), 139 (100% O), 165 (×2, 93% O), 200 (100% O), 264 (89% O), 288 (×2, 86% O), 305 (98% O), 312 (100% O), 334 (×2, 92% O), 335 (96% O), 357 (99% O), 358 (100% O), 765 (×2, 87% O), 773 (89% O), 776 (×2, 87% O), 802 (87% O), 895 (100% O), 897 (100% O). In a polar crystal these are the transverse frequencies.", "Each element's frequency in cm⁻¹, if one of its atoms moved in every primitive cell, all in step, with the other atoms held, as a root mean square over sites and directions: Ba 81, W 296 and O 495. The root mean square of all the frequencies at Γ, with the three acoustic ones as zero, is 423 cm⁻¹."]}, "run_times": {"this_calculation": ["Our DFT code, revPBE DFPT Γ-point phonons with their ground state (12 atoms, 4×4×4 k-mesh): 2.1 min on 16 vCPUs (Intel Xeon)."]}}